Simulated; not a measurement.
{"formula": "CaCrO4", "space_group": "I4_1/amd", "property": "point defect", "of": {"defect": "La on Ca's site"}, "method": {"name": "HSE06 supercell at one k-point, with the atoms held where r²SCAN left them after a search in PBEsol, and corrected for its size", "program": "VASP 6.6.1, with our DFT code for the band gap and the permittivities, and pydefect 0.10.1 for the correction"}, "notes": ["Charges from +1 to −1 were calculated, in a supercell of 48 atoms whose images lie 9.6 Å apart. There, at one mean-value k-point, away from Γ, VASP relaxed ten defect structures with PBEsol, and then, with r²SCAN, the best at each charge that the defect held. A relaxation stops, often at its first step in the second functional, once it is predicted to gain under 4 meV more in the first or 8 meV in the second, and that gain is counted. One that runs out of steps may have up to 50 meV left. The size correction (after Kumagai and Oba) uses a static permittivity of 7.0 to 9.9 by axis.", "Only the nearest neighbours are listed, so longer bonds may be left out.", "In such a compound of Cr, HSE06's gap may be too wide as well as too narrow, and the levels' depths err with it.", "The remaining notes are on the crystal's structure and ground state.", "In a chromate or an alkali metal's vanadate, the gap in r²SCAN can be too wide, as four were by 15 to 23% in our tests."], "caution": "Some of these results are doubtful; see the notes after them.", "structure": {"origin_choice": 2, "cell": {"a": 7.23, "c": 6.254}, "sites": [["Ca", "4a", 0, 0.75, 0.125], ["Cr", "4b", 0, 0.25, 0.375], ["O", "16h", 0, 0.0702, 0.2154]], "relaxed_in": "r²SCAN", "starting_structure": "a measured one from the Crystallography Open Database"}, "values": {"host_band_gap_eV": 3.69, "stable_charges": [1, 0], "further_charges_may_be_stable": true, "transition_levels": [{"charges": "+1/0", "above_valence_band_eV": 2.92, "below_conduction_band_eV": 0.78}]}, "ground_state": {"method": "r²SCAN", "program": "our DFT code", "energy_above_hull_meV_per_atom": 0, "magnetic_order": "none"}, "notes_on_the_results": {"notes": ["VASP then ran HSE06 on two of the defect's structures and on the perfect cell, with the atoms held. Those are the states that were stable in r²SCAN or might become so, with any other spin that lay lowest in PBEsol but that neither of the two could hold, and the hybrid hasn't tested any other charge. The valence-band top is the perfect cell's highest level, moved by r²SCAN's step from its k-point to the true top, and the gap of 3.7 eV is HSE06's by our DFT code.", "As the Fermi level rises through the gap, the defect's charge goes from +1 to 0. (+1/0) lies 2.92 eV above the valence-band top and 0.78 eV below the conduction-band bottom. No negative state was found to be stable in the gap (but no starting structure put a second electron into the first one's distortion).", "Counting from the valence-band top, the study from r²SCAN's energies, in the same gap, has (+1/0) at 2.63 eV. That study's energy at a charge of 0 isn't plain r²SCAN's, whose self-interaction tends to spread a carrier. The trapped electron's energy is taken from its orbital, as calculated in the same structure without that carrier.", "At a charge of +1, it has 8 O at 2.42 to 2.51 Å, where Ca had 8 O at 2.38 to 2.49 Å. At a charge of 0, with one unpaired electron and 89% of the atoms' spin on one Cr, it has 8 O at 2.41 to 2.56 Å, where Ca had 8 O at 2.38 to 2.49 Å.", "With self-interaction taken out, the study in r²SCAN traps an electron 1.07 eV from the conduction-band bottom, at a charge of 0. Methods can differ by half an eV or more on such a carrier, even on one structure.", "Where La has a partly filled d or f shell, its levels are less sure, since its structures and spins come from semilocal functionals, and a hybrid too can misplace such a shell. At a charge of −1 the extra electrons spread widely from each of the search's usual starting structures that settled in PBEsol, whose conduction band lies too low. So four distorted starting structures were relaxed again at a k-point where that band lies 0.30 eV higher. None gave a settled structure with those electrons localised in the gap. A DX centre isn't ruled out."], "on_the_method": {"known_error": "Twenty donors' levels were 0.13 eV from measured ones on average, but the eight deeper than 0.1 eV were 0.3 off and the worst 1.2."}}, "run_times": {"this_property": ["Our DFT code, r²SCAN single point (12 atoms, 4×4×4 k-mesh): 8 s on 4 vCPUs (Intel Xeon Platinum 8488C).", "Our DFT code, HSE06 single point (12 atoms, 4×4×4 k-mesh): 18 s on 16 vCPUs (Intel Xeon).", "Our DFT code, r²SCAN single point with band energies (12 atoms, 5×5×5 k-mesh, bands at 4 k-points): 8 s on 4 vCPUs (Intel Xeon).", "Our DFT code, r²SCAN DFPT Γ-point phonons, permittivity and Born charges with their ground state (12 atoms, 5×5×5 k-mesh, further k-points of its own for the field's response): 21 s on 16 vCPUs (AMD EPYC).", "pydefect, finite-size charge corrections, 14 runs: 1 to 2 s each on 4 vCPUs, summing to 27 s.", "Its runs, timed or not, include those on the perfect crystal, and the semilocal search for the defect's structures."]}}